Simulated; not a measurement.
{"formula": "PtAuSb4", "space_group": "P2_1/c", "property": "optical response and colour of a metal", "method": {"name": "r²SCAN", "program": "dft", "known_error": "In our tests on 21 metals, its reflectance near 633 nm missed the measured one by 4 percentage points in the median, but by 19 to 28 in copper, TiN and AuAl₂, and in an earlier test by 38 in VN."}, "notes": ["The spectrum is that of independent particles, without local fields or spin–orbit coupling. The free electrons' damping isn't calculated, but taken as 0.1 eV. The transitions between bands are smeared by 0.1 eV, and their lifetimes, which would smooth peaks and dips, are left out.", "A reflectance is a flat surface's at normal incidence, and the colour is that of its mirror reflection in daylight. They and ε are means over polarisations. The film is free-standing and has that mean ε, and the sunlight is AM1.5G. The sphere is far smaller than the wavelength, and a value for a range is a mean over photon energy.", "The lowest plasmon is taken as the first energy at which ε₁ rises through zero with an ε₂ under 2, or under 5 if that zero is sharp. The strongest peak of energy loss can lie far higher. Over 8 eV ε₁ often grazes zero, so the plasmon can be many eV wide, and another zero could have counted. Its energy hasn't been tested against measurement."], "structure": {"cell": {"a": 6.622, "b": 6.623, "c": 6.619, "beta": 90.23}, "sites": [["Pt", "2a", 0, 0, 0], ["Au", "2d", 0.5, 0, 0.5], ["Sb", "4e", 0.1165, 0.1281, 0.3716], ["Sb", "4e", 0.3684, 0.621, 0.3803]], "relaxed_in": "r²SCAN", "starting_structure": "a calculated one from the Alexandria database"}, "values": {"unscreened_plasma_energy_of_free_electrons_eV": 4.05, "least_unscreened_plasma_energy_over_polarisations_eV": 3.95, "polarisation_of_plasmon_and_onset": "none, as they are those of the mean ε", "lowest_plasmon_eV": 16.01, "interband_onset_eV": null, "reflectance_percent": {"450 nm": 61, "550 nm": 59, "633 nm": 59, "650 nm": 59}, "permittivity_at_633_nm": {"ε1": 6.3, "ε2": 34}, "interband_ε2": {"0.5 eV": 20, "0.75 eV": 17, "1 eV": 14, "1.25 eV": 29, "1.5 eV": 35, "2 eV": 33, "3 eV": 22, "5 eV": 6.7}, "colour_CIELAB": {"L*": 81, "a*": 0, "b*": -2, "C*": 2}, "sunlight_absorbed_by_an_opaque_piece_percent": 42, "daylight_through_a_10_nm_film_percent": 13, "width_of_hyperbolic_range_eV": 0.0, "absorption_of_a_small_sphere_in_water_um2_per_um3": {"400 to 700 nm": 9.3, "700 to 1350 nm": 3.1}, "mean_interband_ε2_from_800_to_2500_nm": 22}, "ground_state": {"method": "r²SCAN", "program": "dft", "energy_above_hull_meV_per_atom": 13, "magnetic_order": "none"}, "notes_on_the_results": {"notes": ["The free electrons' plasma energy is 4.05 eV (4.1 along b, 4.1 at 24° from c and 3.9 at 24° from a). The mean ε₁ first rises through zero at 0.77 eV, but with an ε₂ of 20 that is too damped to count as a plasmon. The lowest zero that is sharp, or has little loss, is the plasmon at 16.01 eV.", "Up to 8 eV, the mean ε₂ of the transitions between bands has a local peak of 35 at 1.5 eV. It is already over 1 at 0.3 eV, the lowest energy that is looked at, so no onset is given. A clear window, in which it stays under 1 just above the plasmon, is looked for only where the plasmon lies under 5 eV.", "At 633 nm, depending on the polarisation, the reflectance runs from 59 to 61%, a contrast of 2 points.", "The absorption of a small sphere of it in water has no strong, clear peak between 0.5 and 5 eV, but rises to 78 μm² per μm³ by 5 eV. The sphere's plasmon needs ε₁ near −3.5 and a small ε₂.", "From 2.29 eV to 2.51 eV, ε₁ is negative for one polarisation and positive for another, and that is the widest of several such stretches. But to count as hyperbolic it has to be larger in size than ε₂ in both, and no such range is 0.05 eV wide. Within that stretch it comes nearest at 2.40 eV, where ε is −3.3 + 31i at 41° from c and 3.0 + 29i along b."]}, "run_times": {"this_property": ["r²SCAN single point with independent-particle optics (12 atoms, 200 k-points, 100-point k-mesh for the optics, 191 bands, k·p interpolation between the k-points): 73 s on 16 vCPUs (Intel Xeon)."]}}